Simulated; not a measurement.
{"subject": "Segregation of N to the coincidence interface of Cu(111) with Ta-terminated rock-salt TaN(111)", "series": ["Guests at the coincidence interface of Cu(111) with Ta-terminated rock-salt TaN(111), in which the guest changes", "N at the interfaces of Cu (fcc), in which the other material or the faces that meet changes"], "method": "Plane-wave PAW r²SCAN, at a cutoff of 510 eV, with no spin–orbit coupling, zero-point energy or entropy. The periodic cell has 154 sites and one guest for every 0.72 nm² of the interface, 9.1 Å from its images. Its size is fixed, and its second interface, whose atoms are held, is 14.6 Å away across the Cu. The learned potential PET-MAD proposed forms at the interface from 100 starts. r²SCAN relaxed 7 of those forms, mostly the likeliest to be lowest. The perfect crystal, in a cell of 108 sites, was searched likewise. The starts had the guest both on sites and in holes, and an atom that it replaces goes to the perfect crystal. A guest beside a vacancy wasn't tried, and a large one may lie lower there. Nor was it tried on the sites of the TaN or inside that, where it may lie lower. Relaxations ran to 0.015 eV/Å, looser than the program's default, on 6 k-points with a Gaussian smearing of 0.25 eV. Each energy is a single point on 33 k-points, at a smearing of 0.15 eV, with a search for lower electronic states, extrapolated to no smearing. In those the program solves a few k-points and interpolates to the rest, which isn't its default, and the search's trials take a coarser mesh. The other cells' meshes are about as dense. The other methods are such single points on r²SCAN's lowest structures, scaled to their own volume of Cu: PBEsol (480 eV, lengths × 0.9964) and RPBE (480 eV, lengths × 1.0269). Neighbours are an element's atoms up to 1.25 times as far as its nearest. A segregation energy is a form's energy less that of the guest's lowest form in the perfect crystal, so a negative one means that the interface binds it. Whether the guest would dissolve or precipitate isn't tested.", "known_errors": "In our tests on 6 cases at interfaces, twice the area moved the lowest segregation energy by 0.04 eV on average (8% of the mean size, and at most 0.11 eV), and the change in the work of separation by 0.07 eV on average (8% of the mean size, and at most 0.18 eV). Harder searches on other potentials found a form over 0.05 eV lower, in the bulk or at the interface, in none of 20 random cases, and on the faces in 4 of 20. None of those tests had a compound wire or SiO2. ", "lab_check": "Too few measurements could be compared to pass or fail our segregation energies at interfaces. Against the only one, a loosely measured enthalpy at Al's interface with Al₂O₃, r²SCAN bound the guest too weakly, by 57% of the measured size.", "clean_interface": {"method": "r²SCAN", "surface_cells_of_wire_and_partner": [13, 9], "angle_between_their_shortest_lattice_vectors_deg": 13.9, "wire_strain_percent": 0, "partner_principal_strains_percent": [-2.3, -2.3], "wire_thickness_A": 14.6, "partner_thickness_A": 10.1, "wire_atoms_in_a_full_layer": 13, "wire_atoms_added_at_the_interface": 0, "wires_outer_layers": [{"atoms": 13, "spacing_from_the_partners_first_layer_A": 2.23}], "pairs_across_the_interface": {"Cu-N": {"shortest_A": 3.46}, "Cu-Ta": {"shortest_A": 2.46, "within_3.62_A": {"pairs_per_nm2": 52.8, "mean_A": 2.85}}}, "work_of_separation_J_m2": 4.08, "work_of_parting_one_layer_within_the_wire_J_m2": 2.9, "partner": "Every layer of it has distorted, by 0.15 to 0.3 Å.", "found_by": "learned potentials' searches over translations and the number of the wire's atoms, with the lowest forms relaxed in r²SCAN. The orientation and termination were chosen, and the interface was kept sharp."}, "in_the_perfect_crystal": [{"form": "interstitial", "r²SCAN": {"nearest_site_of_the_clean_cell_A": 1.79, "guest_to_neighbours_A": {"Cu": [1.91, 1.91, 1.91, 1.91, 1.91, 1.91]}, "guest_Voronoi_volume_A3": 7.0, "largest_move_of_the_host_A": 0.13, "guest_Bader_charge_e": -1.26}}, {"form": "off its site, with one Cu site left empty 1.6 Å away", "r²SCAN": {"site_without_the_guest": {"neighbours": "12 Cu at a mean 2.53 Å", "Voronoi_volume_A3": 11.4}, "guest_off_that_site_A": 1.63, "guest_to_neighbours_A": {"Cu": [1.88, 1.89, 1.89, 1.89, 1.98]}, "guest_Voronoi_volume_A3": 9.6, "largest_move_of_the_host_A": 0.1, "guest_Bader_charge_e": -1.16, "above_the_lowest_eV": 0.8}}], "at_the_interface": [{"form": "interstitial, on the plane", "such_places_per_nm2": 1.39, "r²SCAN": {"nearest_site_of_the_clean_cell_A": 1.32, "guest_to_neighbours_A": {"Cu": [1.96, 2.03, 2.13], "Ta": [2.05, 2.08, 2.09], "N": [2.56]}, "guest_Voronoi_volume_A3": 9.0, "largest_move_of_the_host_A": 0.69, "guest_Bader_charge_e": -1.52, "segregation_energy_eV": -2.78}}, {"form": "interstitial, on the plane", "such_places_per_nm2": 1.39, "r²SCAN": {"nearest_site_of_the_clean_cell_A": 1.48, "guest_to_neighbours_A": {"Cu": [2.01, 2.11, 2.18], "Ta": [2.08, 2.08, 2.11], "N": [2.71, 2.73, 2.91]}, "guest_Voronoi_volume_A3": 9.6, "largest_move_of_the_host_A": 0.59, "guest_Bader_charge_e": -1.54, "segregation_energy_eV": -2.74}}, {"form": "interstitial, on the plane", "such_places_per_nm2": 1.39, "r²SCAN": {"nearest_site_of_the_clean_cell_A": 1.31, "guest_to_neighbours_A": {"Cu": [1.95, 2.05, 2.12], "Ta": [2.04, 2.06, 2.12], "N": [2.56]}, "guest_Voronoi_volume_A3": 9.0, "largest_move_of_the_host_A": 0.69, "guest_Bader_charge_e": -1.52, "segregation_energy_eV": -2.71}}, {"form": "interstitial, on the plane", "such_places_per_nm2": 1.39, "r²SCAN": {"nearest_site_of_the_clean_cell_A": 1.77, "guest_to_neighbours_A": {"Cu": [1.97, 1.98, 2.12], "Ta": [2.04, 2.05, 2.06], "N": [2.63]}, "guest_Voronoi_volume_A3": 8.5, "largest_move_of_the_host_A": 0.22, "guest_Bader_charge_e": -1.57, "segregation_energy_eV": -2.67}}, {"form": "in place of Cu, on the plane", "such_places_per_nm2": 1.39, "r²SCAN": {"site_without_the_guest": {"neighbours": "9 Cu at a mean 2.56 Å and 3 Ta at a mean 2.87 Å", "Voronoi_volume_A3": 12.5}, "guest_off_that_site_A": 1.28, "guest_to_neighbours_A": {"Cu": [1.95, 2.04], "Ta": [2.02, 2.06, 2.1], "N": [2.58]}, "guest_Voronoi_volume_A3": 10.6, "largest_move_of_the_host_A": 0.48, "guest_Bader_charge_e": -1.51, "segregation_energy_eV": -2.62}}, {"form": "in place of Cu, on the plane", "such_places_per_nm2": 1.39, "r²SCAN": {"site_without_the_guest": {"neighbours": "9 Cu at a mean 2.56 Å and 2 Ta at a mean 2.77 Å", "Voronoi_volume_A3": 12.7}, "guest_off_that_site_A": 1.43, "guest_to_neighbours_A": {"Cu": [1.98, 2.0], "Ta": [2.01, 2.09, 2.1], "N": [2.72, 2.76, 2.86]}, "guest_Voronoi_volume_A3": 10.5, "largest_move_of_the_host_A": 0.89, "guest_Bader_charge_e": -1.57, "segregation_energy_eV": -2.6}}], "lowest_form": {"segregation_energy_eV": {"r²SCAN": -2.78, "PBEsol": -2.74, "RPBE": -2.67}, "agreement": "The methods agree on the sign. In r²SCAN, PBEsol and RPBE the interface binds the guest. They span 0.11 eV, or 4% of the largest."}, "cohesion": {"method": "The cell is parted between its two materials by 13 Å of vacuum, with a dipole correction, and relaxed. The change in the work of separation is the guest's energy on the faces less that in its lowest form at the interface (Rice and Wang's measure), so a positive one strengthens it and a negative one embrittles it. This is ideal brittle parting, with no plasticity, and it matters only as far as the guest gathers there. r²SCAN relaxed 8 of the potential's forms on the faces. The two materials stay joined at the cell's second interface.", "lab_check": "This sort missed its lab check, of the sign of a guest's effect on adhesion. With the guest in the lowest form that counted on either face, r²SCAN (in some cases r²SCAN+rVV10) had the right sign in 12 of 13 cases where it lowers a measured adhesion, and in 6 of 11 where it raises one (3 of 11 before we found values on oxides' faces unsound, and stopped counting them). With the guest kept on the wire's face those were 9 of 13 and 9 of 11. Most of the measurements are loose, and a bare face can be far more reactive than a real one.", "doubts": ["Some of these results are doubtful; see the notes after them."], "with_the_guest_on_the_face_of_the_wire": {"form": "added, 1.0 Å beyond the outermost plane of the face of Cu", "r²SCAN": {"guest_to_neighbours_A": {"Cu": [1.82, 1.82, 1.82]}, "largest_move_of_the_host_A": 0.15, "guest_Bader_charge_e": -0.98, "change_in_work_function_eV": 0.25, "segregation_energy_eV": -0.65}, "change_in_work_of_separation_eV_per_guest": {"r²SCAN": 2.13, "PBEsol": 2.06, "RPBE": 1.99}, "at_this_coverage": {"r²SCAN": {"J_m2": 0.47, "percent_of_the_clean_work": 11.6}}, "agreement": "The methods agree on the sign. In r²SCAN, PBEsol and RPBE it raises the work of this parting, which isn't the easiest. They span 0.14 eV, or 7% of the largest."}, "with_the_guest_on_the_face_of_the_other_material": {"form": "added, 1.1 Å beyond the outermost plane of the face of TaN", "r²SCAN": {"guest_to_neighbours_A": {"Ta": [1.96, 2.06, 2.07]}, "largest_move_of_the_host_A": 0.23, "guest_Bader_charge_e": -1.55, "change_in_work_function_eV": -0.07, "segregation_energy_eV": -5.05}, "change_in_work_of_separation_eV_per_guest": {"r²SCAN": -2.27, "PBEsol": -2.16, "RPBE": -2.17}, "at_this_coverage": {"r²SCAN": {"J_m2": -0.51, "percent_of_the_clean_work": -12.4}}, "agreement": "The methods agree on the sign. In r²SCAN, PBEsol and RPBE it lowers the work of separation of the interface. They span 0.11 eV, or 5% of the largest.", "on_another_form": "In PBEsol and RPBE the change is that of another of r²SCAN's forms there, which lies lower in those methods."}, "notes_on_the_results": {"doubts": ["The clean Cu parts more easily within itself, so this isn't where the joint would break, and its own atoms may also gain by staying on the other face."]}}, "structure": {"about": "The lowest form at the interface, relaxed in r²SCAN, in Å, from the guest outwards. The interface is normal to z.", "cell": [[8.849, 2.19, 0.0], [-6.321, 6.569, 0.0], [-0.134, -0.083, 24.787]], "atoms": "N 0.00 0.00 0.00; Cu -1.11 0.73 -1.45; Cu 1.51 0.47 -1.27; Ta 0.38 -1.69 1.09; Ta 1.15 1.21 1.24; Ta -1.72 0.50 1.07; Cu -0.01 -1.58 -1.43; N -0.13 -0.05 2.56; Cu 0.26 2.85 -0.98; Cu -2.48 -1.39 -1.08; Cu 2.50 -1.81 -1.03; Cu 0.23 1.35 -3.29; Cu -1.19 -0.85 -3.36; Ta 3.32 -0.97 1.26; Cu 1.42 -0.91 -3.29; Cu -2.34 2.76 -0.99; Ta -0.95 3.41 1.27; N -0.86 -2.87 2.39; N -2.91 -0.66 2.41; N 2.72 0.62 2.64; Ta -2.65 -2.50 1.25; N 1.95 -2.20 2.51; Cu -3.69 0.73 -0.93; Cu 2.67 2.66 -0.93; N -2.20 2.11 2.51; N 0.68 2.86 2.65; Cu -1.33 -3.60 -0.99; Cu 3.91 0.53 -0.94; Ta 1.43 -0.65 3.97; Cu -2.45 1.34 -3.24; Ta -0.67 1.55 3.96; Ta -1.43 -1.33 3.86; Cu 2.72 1.32 -3.17; Cu 0.09 -3.09 -3.25; Cu -1.10 3.48 -3.05; Ta -3.84 2.71 1.18; Cu 1.44 3.52 -3.07; Cu -3.69 -0.84 -3.14; Ta -4.73 -0.28 1.34; Cu -2.44 -3.03 -3.11; Cu 3.90 -0.90 -3.06; Ta 2.50 2.48 3.72; Cu 2.63 -3.12 -3.12; Ta 0.69 -3.46 3.85; N 1.18 1.26 4.98; Cu 0.17 -0.15 -5.31; Ta -3.55 0.93 3.85; Cu 5.08 -1.60 -0.91; N 0.14 -1.88 5.32; N -1.98 0.31 5.28; Cu -1.10 2.04 -5.23; N 4.89 -1.55 2.66; Cu 1.47 2.05 -5.26; Cu -2.40 -0.14 -5.32; N -5.12 1.55 2.38; Cu -1.12 -2.37 -5.28; Ta 4.58 0.30 3.71; Cu 2.72 -0.15 -5.24; Cu 1.43 -2.37 -5.26; Ta 3.51 -2.86 3.89; Cu -4.94 1.31 -3.10; Cu -5.23 2.75 -1.01; N 3.31 -0.98 4.97; N -0.95 3.43 4.91; Ta -0.12 -0.02 6.40; N -2.84 -2.45 5.20; Cu -3.65 2.03 -5.25; Cu 3.96 -2.36 -5.14; Ta 2.62 0.51 6.41; Ta 0.50 2.77 6.42; Ta 1.97 -2.18 6.41; Ta -2.21 2.20 6.37; N -4.86 -0.35 5.21; Cu -4.88 -0.15 -5.25; N -4.08 2.52 5.33; Ta -1.17 -3.12 6.41; Ta -6.90 1.88 1.23; Cu 5.21 -0.16 -5.18; Ta -3.22 -0.87 6.60; Cu -1.07 0.57 -7.32; Cu 1.48 0.56 -7.30; Cu 0.19 -1.64 -7.30; Cu 0.20 2.75 -7.26; Cu -2.35 -1.64 -7.31; Cu 2.75 -1.64 -7.26; N -1.43 -1.33 7.70; Ta 6.73 -1.85 3.86; N -0.70 1.52 7.81; N 1.37 -0.65 7.86; Cu -2.33 2.75 -7.26; Ta 4.80 -1.68 6.42; Cu -3.61 0.56 -7.36; Cu 2.74 2.74 -7.33; Cu -1.08 -3.85 -7.28; Cu -6.15 2.01 -5.24; N 2.19 2.25 7.73; Cu 4.00 0.56 -7.31; N 0.62 -3.44 7.70; N -3.53 0.95 7.67; Ta -5.34 1.32 6.59; Cu 6.49 -2.36 -5.14; N -6.89 1.76 5.19; N 4.32 0.04 7.73; N 3.49 -2.79 7.81; Cu 5.26 -1.64 -7.22; Cu -4.86 2.73 -7.31; Ta 1.01 1.12 9.08; Ta -2.00 0.31 9.07; Ta 0.12 -1.88 9.19; Cu 0.24 1.29 -9.33; Cu -1.05 -0.91 -9.33; Cu 1.52 -0.93 -9.30; Ta -1.11 3.27 8.97; Ta 3.11 -1.05 9.09; Cu -2.30 1.29 -9.39; Ta -2.79 -2.54 9.03; Cu 0.21 -3.13 -9.32; Cu 2.77 1.27 -9.40; Cu -1.03 3.46 -9.32; Cu 1.48 3.44 -9.37; Cu -2.32 -3.13 -9.33; Cu -3.56 -0.92 -9.42; Ta -4.87 -0.35 8.94; Cu 2.79 -3.12 -9.32; Cu 4.06 -0.93 -9.33; Ta -4.05 2.51 9.07; N 6.49 -2.10 7.83; Cu -4.83 1.27 -9.43; Cu 0.31 -0.18 -11.28; Cu -0.70 0.53 11.30; Cu 1.71 0.11 11.31; Cu 0.27 2.75 11.20; Ta -6.92 1.82 9.05; Cu -2.22 -1.42 11.27; Cu -1.05 -2.38 -11.30; Cu 1.53 -2.45 -11.27; Cu -0.97 2.01 -11.43; Cu -2.24 -0.11 -11.44; Cu -2.26 2.45 11.21; Cu 2.64 2.45 11.17; Cu 2.88 -0.28 -11.39; Cu 1.53 1.93 -11.50; Cu -3.70 0.54 11.19; Cu 0.19 -1.76 11.67; Cu 2.60 -2.19 11.33; Cu 4.13 0.40 11.17; Cu -1.37 -3.69 11.29; Cu -3.57 2.02 -11.50; Cu 4.08 -2.43 -11.41; Cu 5.07 -1.80 11.19; Cu -4.79 -0.21 -11.51; Cu 5.37 -0.20 -11.49; Cu -5.28 2.53 11.30; Cu -6.16 1.94 -11.43; Cu 6.55 -2.40 -11.44"}, "run_times": ["relaxations with the learned potential PET-MAD, which propose the guest's sites, 4 runs (108 to 154 atoms): 190 to 538 s each on 16 vCPUs (AMD EPYC, Intel Xeon).", "r²SCAN relaxation, 3 runs (108 to 109 atoms): 95 to 154 s each on 8 vCPUs (AMD EPYC).", "r²SCAN single point, with a search for lower electronic states, in the DFT code, 3 runs (108 to 154 atoms): 36 to 99 s each on one H200.", "r²SCAN single point, with a search for lower electronic states, in the DFT code, 8 runs (108 to 155 atoms): 411 to 3,433 s each on 16 vCPUs (AMD EPYC, Intel Xeon).", "PBEsol stresses of the perfect crystal, for its lattice, in the DFT code (1 atoms): 4 s on 16 vCPUs (AMD EPYC).", "PBEsol single point, with a search for lower electronic states, in the DFT code, 3 runs (108 to 154 atoms): 22 to 44 s each on one H200.", "RPBE stresses of the perfect crystal, for its lattice, in the DFT code (1 atoms): 5 s on 16 vCPUs (AMD EPYC).", "RPBE single point, with a search for lower electronic states, in the DFT code, 2 runs (109 to 154 atoms): 30 to 50 s each on one H200.", "RPBE single point, with a search for lower electronic states, in the DFT code, 5 runs (108 to 155 atoms): 30 to 61 s each on one H100.", "r²SCAN relaxation, in which at least one calculation stopped for want of memory: 222 s on 8 vCPUs (AMD EPYC).", "r²SCAN relaxation, 14 runs (154 to 155 atoms): 307 to 1,978 s each on 16 vCPUs (AMD EPYC, AMD EPYC 9755, Intel Xeon).", "PBEsol single point, with a search for lower electronic states, in the DFT code, 4 runs (155 atoms): 33 to 48 s each on one H100.", "PBEsol single point, with a search for lower electronic states, in the DFT code (154 atoms): 705 s on 16 vCPUs (AMD EPYC).", "RPBE single point, with a search for lower electronic states, in the DFT code (154 atoms): 667 s on 16 vCPUs (AMD EPYC).", "r²SCAN relaxation (154 atoms): 34 s on one H200.", "r²SCAN relaxation, 10 runs (153 to 155 atoms): 25 to 48 s each on one H100.", "r²SCAN single point, with a search for lower electronic states, in the DFT code, 3 runs (155 atoms): 91 to 134 s each on one H100."]}